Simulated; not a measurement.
{"formula": "BaLaAuS3", "space_group": "Cmcm", "property": "electronic permittivity and Born charges", "method": {"name": "HSE06 perturbation theory, with the ions held, on the structure from r²SCAN+rVV10", "program": "dft", "known_error": "In our tests of HSE06 on 19 crystals without moments, the electronic permittivity was typically 2% from the measured one, and at worst 35% too low."}, "notes": ["Those differ slightly, which adds to the error of any difference between the runs, and can by itself fail a check.", "The indices and the reflectance, at normal incidence, hold well below the gap and above the vibrations, and the polarisability is by Clausius and Mossotti's relation. A single permittivity is a mean over directions, and the single index and the reflectance follow from the mean electronic permittivity. The principal indices are listed lowest first, and the birefringence is their spread.", "Tensors have x along a and y in the plane of a and b, and a Born tensor is that of the atom at its site's listed position, with a row for each direction of the field. An element's sites are numbered in the structure's order.", "The structure's stability wasn't tested in HSE06.", "The values leave out spin–orbit coupling.", "The remaining notes are on the crystal's structure and ground state.", "The gap in r²SCAN+rVV10 is typically 20 to 30% too narrow, by our tests."], "caution": "Some of these results are doubtful; see the notes after them.", "structure": {"cell": {"a": 4.206, "b": 13.653, "c": 10.687}, "sites": [["Ba", "4c", 0, 0.2531, 0.25], ["La", "4a", 0, 0, 0], ["Au", "4c", 0, 0.5342, 0.25], ["S", "4c", 0, 0.9215, 0.25], ["S", "8f", 0, 0.3591, 0.5608]], "relaxed_in": "r²SCAN+rVV10", "starting_structure": "a calculated one, made by putting other elements into a structure from the Materials Project or the Crystallography Open Database and relaxing it with the learned potential PET-OMat"}, "values": {"electronic_permittivity": 6.06, "refractive_index": 2.46, "principal_refractive_indices": [2.355, 2.492, 2.533], "birefringence": 0.177, "reflectance_below_the_gap": 0.178, "electronic_polarisability_Å3_per_formula_unit": 23.0, "electronic_permittivity_tensor": [[6.42, 0, 0], [0, 5.55, 0], [0, 0, 6.21]], "born_charges_e": [{"site": "Ba", "mean": 2.97, "tensor": [[2.77, 0, 0], [0, 3.58, 0], [0, 0, 2.57]]}, {"site": "La", "mean": 3.84, "tensor": [[4.4, 0, 0], [0, 2.45, 0.44], [0, 0.58, 4.68]]}, {"site": "Au", "mean": 0.57, "tensor": [[0.78, 0, 0], [0, 0.59, 0], [0, 0, 0.33]]}, {"site": "S1", "mean": -2.57, "tensor": [[-2.65, 0, 0], [0, -2.13, 0], [0, 0, -2.94]]}, {"site": "S2", "mean": -2.41, "tensor": [[-2.65, 0, 0], [0, -2.24, 0.2], [0, 0.35, -2.32]]}]}, "ground_state": {"method": "r²SCAN+rVV10", "program": "dft", "energy_above_hull_meV_per_atom": 27, "magnetic_order": "none"}, "notes_on_the_results": {"notes": ["The field's k-mesh was a little too coarse. So HSE06's response is corrected by two thirds of the change that r²SCAN shows from that mesh to a converged one, since HSE06's electronic permittivity changed by about that share in our tests. Uncorrected, the mean electronic permittivity is 5.96."]}, "run_times": {"this_property": ["HSE06 single point (12 atoms, 20 k-points): 18 s on 16 vCPUs (Intel Xeon).", "HSE06 DFPT permittivity and Born charges with their ground state (12 atoms, 20 k-points): 10 min on 16 vCPUs (AMD EPYC).", "r²SCAN DFPT permittivity and Born charges with their ground state (12 atoms, 20 k-points): 2.7 min on 4 vCPUs (Intel Xeon).", "r²SCAN DFPT permittivity and Born charges with their ground state (12 atoms, 81 k-points, further k-points of its own for the field's response): 73 s on 4 vCPUs (Intel Xeon 6975P-C).", "Together these used 3.0 vCPU-hours."]}}